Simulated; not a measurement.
{"formula": "Co3Rh2Ir4", "space_group": "C2/m", "property": "orbital make-up of the electronic states", "method": {"name": "r²SCAN, with Löwdin's projections of the states", "program": "our DFT code", "known_error": "In our tests on 61 crystals, our DFT code and VASP agreed within 0.05 eV on a centre and 1 point on a share nine times in ten, but another choice of orbitals often changes a share by 10 to 60% of itself, and typically moves a centre by 0.1 eV, or by 0.3 for an early metal's d and 0.7 for a metal's p."}, "notes": ["Our DFT code projects the states on free atoms' orbitals, made orthogonal by Löwdin's method, and our own script averages over energy, so counts and shares are approximate.", "A shell's centre is the mean energy of the middle 80% of its filled states, over all its element's atoms, and its marks are the means around their 10% and 90% points. Its count includes its share of the bonds, so a formally empty shell has one too.", "Energies are from the Fermi level, and states are counted down to −12 eV. A shell may have gaps between its marks, so its centre is a mean and needn't be a level. Weight in a distant band can pull a mark far out, and the centre too.", "Densities of states are of both spins, and are converged to about 5%, except beside narrow peaks and in dips. Those at the Fermi level are averaged over about 0.1 eV, so beside a steep edge they take in its tail.", "The rest of the states lies in shells that aren't named, such as most elements' outer s, or in no orbital, as between the atoms. Most metals' empty p shells aren't projected on, so their neighbours' counts and shares take in part of that weight.", "These states are calculated without spin–orbit coupling, which would split Ir 5d.", "The remaining notes are on the crystal's structure and ground state.", "r²SCAN puts the magnetic metals Cr, Fe and Co too low in energy beside many of their compounds, so one that has been made can seem unstable, most of all where that element is among its competing phases.", "r²SCAN can give a metal moments that are too large, or that the real one lacks, and can choose the wrong order."], "values": {"filled_shells": {"Co 3d": {"electrons_per_atom": 7.6, "centre_eV": -2.79, "lower_mark_eV": -5.1, "upper_mark_eV": -0.6}, "Rh 4d": {"electrons_per_atom": 8.2, "centre_eV": -3.17, "lower_mark_eV": -5.9, "upper_mark_eV": -0.7}, "Ir 5d": {"electrons_per_atom": 7.9, "centre_eV": -3.69, "lower_mark_eV": -6.3, "upper_mark_eV": -0.8}}, "states_at_the_fermi_level_per_eV_per_atom": 0.97, "mean_states_per_eV_per_atom_in_ranges_from_the_fermi_level": {"−1.5 to 0 eV": 1.2, "−0.3 to 0 eV": 1.01, "0 to 0.3 eV": 0.99, "0 to 1.5 eV": 1.06}, "shares_at_the_fermi_level_percent": {"Co 3d": 37, "Ir 5d": 35, "Rh 4d": 21, "the rest": 6}, "states_at_the_fermi_level_per_eV_per_atom_of_its_element": {"Co 3d": 1.09, "Rh 4d": 0.91, "Ir 5d": 0.77}}, "structure": {"cell": {"a": 8.794, "b": 2.678, "c": 10.903, "beta": 112.82}, "sites": [["Co", "2a", 0, 0, 0], ["Co", "4i", 0.1198, 0, 0.4484], ["Rh", "4i", 0.4374, 0, 0.7741], ["Ir", "4i", 0.2222, 0, 0.8894], ["Ir", "4i", 0.3445, 0, 0.3427]], "relaxed_in": "r²SCAN", "starting_structure": "a calculated one from the Alexandria database"}, "ground_state": {"method": "r²SCAN", "program": "our DFT code", "energy_above_hull_meV_per_atom": 42, "magnetic_order": "ferromagnetic"}, "notes_on_the_results": {"notes": ["Within 1.5 eV of the Fermi level the density of states, per eV and atom and averaged over about 0.1 eV, is highest (1.37) at −0.75 eV. Within 1.5 eV of the Fermi level it is lowest (0.66) at the upper end of that range."]}, "run_times": {"this_property": ["Our DFT code, r²SCAN single point with density of states (9 atoms, 14×14×14 k-mesh, 26×26×26 k-mesh for the density of states, spin-polarised): 8.9 min on 16 vCPUs (AMD EPYC)."]}}